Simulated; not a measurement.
{"formula": "YZnAsO", "space_group": "R-3m", "property": "phonon spectrum", "method": {"name": "harmonic phonons by finite displacements in r²SCAN", "program": "The DFT code for the forces and phonopy 4.13 for the interpolation, with our own scripts for the force constants and sums", "known_error": "In our tests of r²SCAN on insulators without moments, the highest optical frequency at Γ, without any longitudinal shift, was typically 1.3% from the measured one (91 crystals) and the entropy at 298 K 1.2% (62), with nine in ten within about 6 and 4%, but one soft polar mode was 30% too low."}, "notes": ["The force constants are from frozen waves at 8 distinct wavevectors, on a superlattice that is at least 15 Å across.", "The LO–TO splitting is from Born charges and ε∞ found by perturbation theory with r²SCAN.", "The optical frequencies at Γ are without the shift of the longitudinal modes.", "The sums over the modes are given whether or not the crystal survives to each temperature, and leave out anharmonicity and thermal expansion.", "An instability between the calculated wavevectors could be missed, as could a weak one to a uniform strain.", "The Debye temperature is that of a Debye spectrum with the same mean frequency, and can lie far from the usual one, which rests on the sound waves.", "The dispersion's lines are in the reciprocal axes of the conventional cell, and run from Γ up to the wave that doubles the primitive cell. A point with * is interpolated, which is least sure for the lowest branches, and can make a real mode imaginary. At ζ = 0 the longitudinal modes have their shift for that direction.", "Wavevectors q are in the reciprocal axes of the conventional cell.", "The remaining notes are on the crystal's structure and ground state.", "The gap in r²SCAN is typically 20 to 30% too narrow, by our tests."], "caution": "The crystal's structure or ground state is in some doubt; see the notes after the results.", "values": {"has_imaginary_modes": false, "highest_frequency_cm-1": 586, "optical_frequencies_at_gamma_cm-1": [66, 66, 89, 89, 131, 131, 133, 137, 188, 189, 219, 219, 229, 229, 264, 298, 298, 369, 369, 461, 463], "highest_longitudinal_frequency_at_gamma_cm-1": 585, "frequencies_at_zone_boundary_cm-1": {"q = (0, 0, 3/2)": [37, 37, 52, 52, 85, 89, 92, 92, 131, 131, 136, 213, 219, 219, 220, 229, 229, 263, 300, 300, 367, 367, 461, 586], "q = (0, 1/2, 1)": [62, 77, 85, 99, 113, 123, 136, 139, 147, 151, 194, 199, 219, 223, 225, 234, 237, 244, 249, 326, 366, 388, 470, 484], "q = (1/2, 0, 1/2)": [63, 79, 82, 99, 117, 125, 125, 145, 145, 148, 197, 202, 203, 227, 232, 235, 237, 239, 250, 325, 367, 388, 467, 488]}, "dispersion_cm-1": {"(ζ, 0, 0)": {"ζ = 0": [0, 0, 0, 66, 66, 89, 93, 131, 131, 133, 137, 188, 189, 219, 229, 229, 234, 264, 298, 369, 369, 380, 461, 463], "ζ = 3/8*": [64, 77, 82, 102, 111, 113, 124, 132, 142, 164, 181, 196, 205, 223, 225, 235, 237, 242, 255, 328, 372, 386, 468, 485], "ζ = 3/4": [61, 69, 81, 85, 97, 108, 116, 134, 136, 137, 164, 188, 200, 222, 222, 232, 239, 245, 275, 338, 374, 379, 472, 478], "ζ = 9/8*": [46, 49, 64, 71, 83, 94, 102, 112, 132, 134, 145, 186, 203, 220, 230, 230, 235, 240, 293, 347, 367, 372, 466, 514], "ζ = 3/2": [62, 77, 85, 99, 113, 123, 136, 139, 147, 151, 194, 199, 219, 223, 225, 234, 237, 244, 249, 326, 366, 388, 470, 484]}, "(ζ, ζ, 0)": {"ζ = 0": [0, 0, 0, 66, 66, 89, 93, 131, 131, 133, 137, 188, 189, 219, 229, 229, 234, 264, 298, 369, 369, 380, 461, 463], "ζ = 1/6*": [75, 76, 91, 96, 102, 106, 121, 126, 140, 143, 173, 194, 197, 217, 226, 236, 238, 240, 268, 347, 349, 398, 472, 473], "ζ = 1/4": [80, 88, 97, 113, 120, 125, 126, 133, 144, 167, 185, 197, 206, 209, 223, 232, 238, 246, 249, 340, 341, 405, 475, 476], "ζ = 1/3*": [88, 89, 91, 118, 127, 129, 137, 140, 150, 170, 194, 194, 203, 211, 221, 223, 240, 241, 251, 338, 339, 412, 474, 474], "ζ = 1/2": [62, 77, 85, 99, 113, 123, 136, 139, 147, 151, 194, 199, 219, 223, 225, 234, 237, 244, 249, 326, 366, 388, 470, 484]}, "(0, 0, ζ)": {"ζ = 0": [0, 0, 0, 66, 66, 89, 89, 131, 131, 133, 145, 189, 219, 219, 229, 229, 229, 264, 298, 298, 369, 369, 461, 585], "ζ = 3/8*": [11, 11, 23, 65, 65, 90, 90, 131, 131, 132, 141, 193, 219, 219, 229, 229, 229, 264, 298, 298, 369, 369, 461, 585], "ζ = 3/4*": [22, 22, 45, 61, 61, 91, 91, 122, 131, 131, 137, 200, 219, 219, 226, 229, 229, 263, 299, 299, 368, 368, 461, 586], "ζ = 9/8*": [32, 32, 55, 55, 66, 92, 92, 106, 131, 131, 136, 208, 219, 219, 223, 229, 229, 263, 300, 300, 368, 368, 461, 586], "ζ = 3/2": [37, 37, 52, 52, 85, 89, 92, 92, 131, 131, 136, 213, 219, 219, 220, 229, 229, 263, 300, 300, 367, 367, 461, 586]}}, "density_of_states": {"bin_width_cm-1": 40, "percent_of_modes": [0, 8, 16, 17, 10, 20, 7, 1, 6, 5, 1, 6, 2, 0, 0]}, "mean_frequency_cm-1": 214, "mean_frequency_by_element_cm-1": {"Y": 165, "Zn": 147, "As": 176, "O": 368}, "debye_temperature_of_the_mean_frequency_K": 410, "widest_gap_cm-1": 49, "branch_groups": [{"branches": 22, "range_cm-1": [0, 412], "kinetic_energy_percent": {"Zn": 27, "As": 27, "Y": 27, "O": 19}}, {"branches": 2, "range_cm-1": [461, 586], "kinetic_energy_percent": {"O": 96}}], "zero_point_energy_meV_per_atom": 39.7, "vibrational_free_energy_meV_per_atom": {"50 K": 39, "100 K": 36, "200 K": 21, "298 K": -5, "600 K": -125, "1000 K": -343}, "vibrational_entropy_J_per_K_mol_atoms": {"50 K": 2.6, "100 K": 9.1, "200 K": 20.8, "298 K": 29.3, "600 K": 45.8, "1000 K": 58.3}, "isochoric_heat_capacity_J_per_K_mol_atoms": {"50 K": 5.7, "100 K": 13.3, "200 K": 20.1, "298 K": 22.4, "600 K": 24.3, "1000 K": 24.7}, "isochoric_specific_heat_at_298_K_J_per_g_K": 0.366, "mean_on_site_force_constant_N_per_m": {"Y": 167, "Zn": 99, "As": 156, "O": 137}, "rms_displacement_along_one_axis_at_298_K_Å": {"Y": 0.072, "Zn": 0.098, "As": 0.081, "O": 0.083}, "rms_displacement_along_one_axis_at_0_K_Å": {"Y": 0.037, "Zn": 0.047, "As": 0.04, "O": 0.057}, "rms_displacement_by_axis_at_298_K_Å": {"Y": {"c": 0.07, "perpendicular to c": 0.074}, "Zn": {"c": 0.107, "perpendicular to c": 0.094}, "As": {"c": 0.079, "perpendicular to c": 0.081}, "O": {"c": 0.076, "perpendicular to c": 0.086}}}, "structure": {"cell": {"a": 3.949, "c": 30.893}, "sites": [["Y", "6c", 0, 0, 0.1219], ["Zn", "6c", 0, 0, 0.3047], ["As", "6c", 0, 0, 0.3894], ["O", "6c", 0, 0, 0.1939]], "relaxed_in": "r²SCAN", "starting_structure": "a calculated one from the Alexandria database"}, "ground_state": {"method": "r²SCAN", "program": "dft", "energy_above_hull_meV_per_atom": 10, "magnetic_order": "none"}, "notes_on_the_results": {"notes": ["The zone's boundary is listed only where a wave doubles the cell. The softest mode there has 48% of its kinetic energy on Y, 26% on As and 19% on Zn, and moves the atoms mostly perpendicular to c.", "The remaining notes are on the crystal's structure and ground state.", "The crystal lies 10 meV per atom above another structure of this formula, one from the Materials Project in space group P4/nmm."]}, "run_times": {"this_property": ["r²SCAN single point, 9 runs (8 atoms, 256 k-points): 10 to 36 s each on 4 vCPUs (AMD EPYC), summing to 4.5 min.", "r²SCAN single point, 48 runs: from 13 s (16 atoms, 128 k-points) to 1.9 min (32 atoms, 64 k-points) on 16 vCPUs, summing to 31 min.", "r²SCAN DFPT permittivity and Born charges with their ground state (8 atoms, 169 k-points, further k-points of its own for the field's response): 18 s on 16 vCPUs (AMD EPYC).", "phonopy, phonon spectrum and thermal properties from given force constants (8 atoms): 2 s on 4 vCPUs (AMD EPYC).", "phonopy, phonon density of states from given force constants (8 atoms): 2 s on 4 vCPUs (AMD EPYC).", "phonopy, phonon dispersion from given force constants (8 atoms): 2 s on 4 vCPUs (AMD EPYC).", "Together these used 8.6 vCPU-hours."]}}